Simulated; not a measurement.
{"formula": "Rb4PaNp3Te8", "space_group": "R-3m", "property": "electric field gradients and quadrupole couplings", "method": {"name": "r²SCAN+rVV10", "program": "dft", "known_error": "In our tests on 74 crystals, none a known magnet or with a U, 83 quadrupole couplings lay typically 10% from the measured ones, but small ones can be far off, and in four salts with nearly degenerate d orbitals Fe's Mössbauer splittings were mostly 1.6 to 3 times too large."}, "notes": ["The gradients are for atoms at rest. Vzz is the tensor's principal value of largest size. A coupling is the size of eQVzz/h, for the isotope's tabulated quadrupole moment Q (Stone, IAEA, INDC(NDS)-0833, 2021). A site's number counts its element's sites in the structure's order.", "Spin–orbit coupling is left out, which can move the gradients at and beside Pa, Np and Te. In our tests it moved some heavy elements' by next to nothing, and Bi's in Bi₂Se₃ by over half.", "The gradients are those of the magnetic state, whose order, uneven filling of the orbitals or slight distortion can give a site a gradient or an asymmetry that the structure's symmetry forbids. Where it makes a site's atoms differ, the largest is given. An NQR line leaves out the hyperfine field of that order, which would split it.", "The remaining notes are on the crystal's structure and ground state.", "Few compounds of Pa have been made, so a missing competing phase is likelier than usual.", "A partly filled 5f shell has several states in r²SCAN, and a calculation can end in one that is up to 0.1 eV per atom above the lowest, with another gap and another ranking of the magnetic orders. In our tests, r²SCAN's volumes for metals with moments on uranium, plutonium or americium ran from 6% too small to 15% too large.", "The ground state's moments on protactinium and neptunium are the spins alone, without the orbital moments that spin–orbit coupling brings. The real moments on protactinium and neptunium, and their order, may be quite different, and in many such metals they vanish.", "r²SCAN+rVV10 can give a metal moments that are too large, or that the real one lacks, and can choose the wrong order."], "caution": "Some of these results are doubtful; see the notes after them.", "structure": {"cell": {"a": 9.136, "c": 25.44}, "sites": [["Rb", "3a", 0, 0, 0], ["Rb", "9e", 0.5, 0, 0], ["Pa", "3b", 0, 0, 0.5], ["Np", "9d", 0.5, 0, 0.5], ["Te", "6c", 0, 0, 0.2361], ["Te", "18h", 0.1651, 0.8349, 0.5691]], "relaxed_in": "r²SCAN+rVV10", "starting_structure": "a calculated one from the Alexandria database"}, "values": {"sites": {"Rb1": {"Vzz_1e21_V_per_m2": -3.06, "asymmetry": 0.0, "Vzz_axis": "along c", "isotope": "87Rb", "quadrupole_coupling_size_MHz": 9.86, "highest_NQR_line_MHz": 4.93}, "Rb2": {"Vzz_1e21_V_per_m2": -3.09, "asymmetry": 0.11, "Vzz_axis": "along c", "isotope": "87Rb", "quadrupole_coupling_size_MHz": 9.99, "highest_NQR_line_MHz": 5.01}, "Pa": {"Vzz_1e21_V_per_m2": null}, "Np": {"Vzz_1e21_V_per_m2": null}, "Te1": {"Vzz_1e21_V_per_m2": -0.5, "asymmetry": 0.0}, "Te2": {"Vzz_1e21_V_per_m2": 0.3, "asymmetry": 0.59}}}, "ground_state": {"method": "r²SCAN+rVV10", "program": "dft", "energy_above_hull_meV_per_atom": 9, "magnetic_order": "ferromagnetic", "kind_of_order_is_decided_in_this_method": false}, "notes_on_the_results": {"notes": ["In 10²¹ V/m², Vzz comes out as −11.9 (asymmetry 0.00) at Pa and +3.49 (asymmetry 0.07) at Np. That isn't given as a value, since the f shell may be partly filled, and this calculation can't be relied on for which of its orbitals are filled.", "At Te1 and Te2, a coarser mesh of k-points may change the gradient by up to a quarter, or by 0.04 × 10²¹ V/m² where it is small.", "The remaining notes are on the crystal's structure and ground state.", "The magnetic order is undecided, since the lowest states are too close to rank with confidence.", "The ground state's Fermi level lies about 0.3 eV above a gap of about 0.8 eV, with 2 electrons between them for every 16 atoms. DFT can miss strong correlation in the 5f bands of protactinium and neptunium, so the real states at the Fermi level may be quite different.", "Spin–orbit coupling takes the ground state's density of states at the Fermi level from 0.24 to 0.38 per eV per atom."]}, "run_times": {"this_property": ["r²SCAN+rVV10 single point with electric field gradients (16 atoms, 7×7×7 k-mesh, spin-polarised): 7.0 min on 32 vCPUs (Intel Xeon).", "r²SCAN+rVV10 single point with electric field gradients (16 atoms, 196 k-points, spin-polarised): 5.8 min on 16 vCPUs (AMD EPYC).", "Together these used 5.3 vCPU-hours."]}}